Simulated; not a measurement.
{"formula": "Sr3Ta2O8", "space_group": "R-3m", "property": "relaxed structure and formation energy", "method": {"name": "r²SCAN", "program": "dft", "known_error": "On oxides and halides in our tests, it missed measured formation enthalpies by 0.07 eV per atom and volumes by 1% on average. Its competing phases and elements may have used any of our builds. Put on one zero, their energies agreed within 0.13 meV per atom in nine of ten, but about one magnetic run in fifty ended in another state."}, "notes": ["A learned potential took the relaxation's first steps, and DFT finished it. No distortion of lower symmetry was looked for, except any that an order of spins or orbitals brings, so the crystal may be unstable against one.", "The values with spin–orbit coupling rest on a further run, with no atom moved. All the others leave it out.", "The hull is built from a list of measured and predicted phases of these elements, in the same method. Most of those were relaxed by a learned potential and then loosely by DFT, which in a few left the potential's cell as it was.", "In our tests the cohesive energies of 22 transition metals missed by 0.4 eV per atom on average, and a compound carries its elements' errors in proportion.", "A label such as Sr1 counts that element's sites, in the structure's order.", "The formation energy is relative to fcc Sr (ferromagnetic in r²SCAN, unlike the real metal; the moments lower that metal by about 8 meV per Sr atom), bcc Ta and O₂ molecules.", "In a wide-gap oxide of Ti, V, Nb, Ta, Mo or W, the gap in r²SCAN is typically 0 to 15% below the measured edge of absorption, by our tests."], "caution": "Some of these results are doubtful; see the notes after them.", "structure": {"cell": {"a": 5.939, "c": 20.08}, "sites": [["Sr", "3a", 0, 0, 0], ["Sr", "6c", 0, 0, 0.1941], ["Ta", "6c", 0, 0, 0.4039], ["O", "6c", 0, 0, 0.3127], ["O", "18h", 0.1631, 0.8369, 0.1007]], "relaxed_in": "r²SCAN", "before_relaxation": {"source": "a calculated one from the Alexandria database", "space_group": "R-3m", "cell": {"a": 6.039, "c": 20.138}, "sites": [["Sr", "3a", 0, 0, 0], ["Sr", "6c", 0, 0, 0.1932], ["Ta", "6c", 0, 0, 0.4038], ["O", "6c", 0, 0, 0.3121], ["O", "18h", 0.1635, 0.8365, 0.1003]]}}, "values": {"formation_energy_eV_per_atom": -3.214, "energy_above_hull_meV_per_atom": 95, "cohesive_energy_eV_per_atom": 6.6, "band_gap_eV": 4.88, "gap_is_direct": false, "least_direct_gap_eV": 4.89, "density_g_per_cm3": 6.11, "volume_Å3_per_atom": 15.73, "magnetic_order": "none", "formation_energy_with_spin_orbit_eV_per_atom": -3.213, "band_gap_with_spin_orbit_eV": 4.88, "least_direct_gap_with_spin_orbit_eV": 4.9, "dimensions_of_bonding": 3, "is_polar": false, "nearest_neighbours_Å": {"Ta–O": 1.83, "Sr–O": 2.38}, "neighbours": {"Sr1": "12 O (6 at 2.63 and 6 at 3.45 Å) [distorted SrO₁₂ icosahedron]", "Sr2": "10 O (1 at 2.38, 3 at 2.52 and 6 at 3.07 Å)", "Ta": "4 O (1 at 1.83 and 3 at 1.85 Å) [TaO₄ tetrahedron]", "O1": "1 Ta at 1.83 Å and 4 Sr (1 at 2.38 and 3 at 3.45 Å)", "O2": "1 Ta at 1.85 Å and 4 Sr (1 at 2.52, 1 at 2.63 and 2 at 3.07 Å)"}, "shortest_distances_of_other_pairs_Å": {"Sr–Sr": 3.6, "Sr–Ta": 3.7, "Ta–Ta": 3.86}, "lowest_mixture_of_other_formulas": [{"formula": "Sr5Ta4O15", "space_group": "P-3c1", "share_of_atoms": 0.615, "formation_energy_eV_per_atom": -3.329, "structure_is_from": "the Materials Project"}, {"formula": "Sr4Ta2O9", "space_group": "P2_1/c", "share_of_atoms": 0.385, "formation_energy_eV_per_atom": -3.276, "structure_is_from": "Alexandria"}], "energy_above_that_mixture_meV_per_atom": 95}, "notes_on_the_results": {"notes": ["In a separate calculation of its elastic constants at 0 K, a strain lowered the structure's energy, so it came out mechanically unstable. These values are for it undistorted.", "Through its 12 O, Sr1 shares faces with 8 Sr, and edges with 6 Sr and 6 Ta. Through its 10 O, Sr2 shares faces with 7 Sr, edges with 3 Ta, and corners with 6 Sr and 4 Ta. Through its 4 O, Ta shares edges with 6 Sr, and corners with 4 Sr.", "Another structure of this formula, one from the Materials Project in space group C2/c, lies 27 meV per atom below the crystal. That structure has a formation energy of −3.241 eV per atom and 15.3 Å³ per atom, and is listed with 26 atoms in its primitive cell. On its own mesh of k-points, that structure's gap is 4.5 eV in r²SCAN.", "The relaxed crystal is itself among the listed phases, one built by analogy with a form of Sr₃V₂O₈.", "No moments survive from a start with parallel spins.", "The band gap is indirect, from a point near k = (0.4, 0, 1.35) to Γ. The least direct gap lies at Γ. Here k is in the reciprocal axes of the conventional cell."]}, "run_times": {"relaxation_and_ground_state": ["The learned potential PET-MAD, first guess at the structure, which DFT may not use (13 atoms): 17 s on 4 vCPUs (AMD EPYC).", "r²SCAN single point, 3 runs (13 atoms): from 5 s (36 k-points) to 11 s (4×4×4 k-mesh, spin-polarised) on 4 vCPUs (AMD EPYC), summing to 25 s.", "r²SCAN relaxation (13 atoms, 4×4×4 k-mesh, 6 steps): 11 s on 4 vCPUs (AMD EPYC).", "r²SCAN single point with band energies, 3 runs (13 atoms, 4×4×4 k-mesh): from 9 s (bands at 14 k-points) to 14 s (bands at 49 k-points) on 4 vCPUs (AMD EPYC), summing to 32 s.", "r²SCAN+SOC single point with band energies (13 atoms, 36 k-points, bands at 8 k-points): 7 s on 16 vCPUs (AMD EPYC).", "Together these used 7.5 vCPU-minutes."]}}